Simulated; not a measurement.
{"formula": "BaCoTeO6", "space_group": "C2", "property": "band gap", "method": {"name": "HSE06, without phonons or spin–orbit coupling, but for the values that name the coupling", "program": "dft", "known_error": "In our tests on 44 magnetic insulators of 3d metals, HSE06 missed the measured gap, mostly an edge of absorption, by 0.7 eV on average, and was usually too wide."}, "notes": ["Whether the gap is direct is judged in the zone of the magnetic cell, which is twice as large as the crystal's primitive cell and folds its bands.", "Excitations within a partly filled d shell can absorb light far below this gap.", "That is with the moments along c, and is only an estimate, since a magnet's band edges may be other states in the two methods.", "The remaining notes are on the crystal's structure and ground state.", "The crystal's structure is within 0.1 Å of space group P312.", "r²SCAN+U can choose the wrong magnetic order, or give one to a crystal that really has none.", "With a U, an order of the d orbitals can distort a crystal far more than it really does."], "caution": "The crystal's structure or ground state is in some doubt; see the notes after the results.", "structure": {"cell": {"a": 5.086, "b": 8.734, "c": 5.837, "beta": 90.56}, "sites": [["Ba", "2a", 0, 0, 0], ["Co", "2b", 0, 0.6698, 0.5], ["Te", "2b", 0, 0.3325, 0.5], ["O", "4c", 0.1124, 0.5029, 0.6855], ["O", "4c", 0.1875, 0.8032, 0.685], ["O", "4c", 0.1967, 0.1903, 0.6862]], "relaxed_in": "r²SCAN+U (U = 2.3 eV on Co)", "starting_structure": "a calculated one from the Alexandria database"}, "values": {"band_gap_eV": 3.14, "gap_type": "direct", "least_direct_gap_eV": 3.14, "band_gap_with_spin_orbit_eV": 3.13, "sizes_of_the_largest_moments_within_atomic_spheres_μB": {"Co": 0.96}}, "ground_state": {"method": "r²SCAN+U", "program": "dft", "energy_above_hull_meV_per_atom": 3, "band_gap_eV": 1.91, "band_gap_with_spin_orbit_eV": 1.9, "magnetic_order": "antiferromagnetic"}, "notes_on_the_results": {"notes": ["The gap with spin–orbit coupling is HSE06's, less the 0.01 eV that the coupling takes from the gap in r²SCAN+U on this structure.", "The remaining notes are on the crystal's structure and ground state.", "The crystal's relaxation began in space group P312 with 9 atoms in the primitive cell, and didn't keep that symmetry."]}, "run_times": {"this_property": ["HSE06 single point with band energies (18 atoms, 36 k-points, bands at 4 k-points, spin-polarised): 79 s on 16 vCPUs (AMD EPYC)."]}}